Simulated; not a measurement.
{"formula": "C2H3ON5", "space_group": "P2_1/m", "property": "spin–orbit splittings at the band edges", "method": {"name": "r²SCAN with spin–orbit coupling", "program": "dft", "known_error": "In our tests on 11 semiconductors with no atom heavier than tellurium, r²SCAN's split-off energies were typically 5% under the measured ones (in Carrier and Wei, arXiv:cond-mat/0403409), while its gaps are usually too narrow, and its spin splittings have had only one test against measurement (Sakano et al., arXiv:1205.3005)."}, "notes": ["The bands, and so the gap, were made self-consistent with spin–orbit coupling, with no atom moved.", "The crystal has an inversion, which with time reversal keeps every level twofold, so no band's spins are split.", "Coordinates of k are in the reciprocal axes of the conventional cell.", "The remaining notes are on the crystal's structure and ground state.", "In a crystal of molecules, the gap in r²SCAN+rVV10 was typically 35 to 45% narrower than by G₀W₀ in our tests."], "values": {"r²SCAN_gap_without_the_coupling_eV": 4.0, "r²SCAN_gap_with_the_coupling_eV": 4.0, "valence_top_at": "near k = (0.06, 0.46, −0.01)", "conduction_bottom_at": "near k = (0, 0.15, 0.49)", "valence_spin_splitting_meV": 0, "valence_spin_splitting_coefficient_α_eV_Å": 0, "conduction_spin_splitting_meV": 0, "conduction_spin_splitting_coefficient_α_eV_Å": 0}, "structure": {"cell": {"a": 4.953, "b": 5.886, "c": 7.16, "beta": 100.1}, "sites": [["C", "2e", 0.1524, 0.25, 0.0011], ["C", "2e", 0.1504, 0.25, 0.7935], ["H", "2e", 0.3906, 0.25, 0.2576], ["H", "2e", 0.5753, 0.25, 0.0687], ["H", "2e", 0.7125, 0.25, 0.6998], ["O", "2e", 0.9284, 0.25, 0.0543], ["N", "2e", 0.2281, 0.25, 0.51], ["N", "2e", 0.351, 0.25, 0.6935], ["N", "2e", 0.393, 0.25, 0.1157], ["N", "2e", 0.913, 0.25, 0.6719], ["N", "2e", 0.9634, 0.25, 0.4959]], "relaxed_in": "r²SCAN+rVV10", "starting_structure": "a calculated one from the Materials Cloud three-dimensional crystals database, as copied in the data set Massive Atomic Diversity"}, "ground_state": {"method": "r²SCAN+rVV10", "program": "dft", "energy_above_hull_meV_per_atom": 226, "magnetic_order": "none"}, "notes_on_the_results": {"notes": ["Without the coupling, neither edge is a threefold level that lies clear of the other bands, so no split-off energy is given."]}, "run_times": {"this_property": ["r²SCAN single point (22 atoms, 40 k-points): 10 s on 4 vCPUs (Intel Xeon).", "r²SCAN single point (22 atoms, 192 k-points): 8 s on 16 vCPUs (AMD EPYC).", "r²SCAN single point with band energies, 2 runs (22 atoms, 40 k-points): 7 s (bands at 121 k-points) and 10 s (bands at 54 k-points) on 16 vCPUs (Intel Xeon).", "r²SCAN+SOC single point with band energies (22 atoms, 40 k-points, with a search for the band edges over many further k-points): 10 s on 16 vCPUs (AMD EPYC).", "Together these used 10 vCPU-minutes."]}}